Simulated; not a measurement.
{"series": "the reactions of one O vacancy (at O191, a vacancy of O) in a stack of amorphous HfO₂ on amorphous InGaZn₄O₇, by the reagent", "what_changes": "the reagent", "about": "These values are gathered from the members' own records, and the series may have further members that aren't given here. A pair of members is compared in the methods that have both. The methods disagree on it if two put it in opposite orders, each by more than any stated margin, and it's otherwise too close to tell if one is within that margin. Signs are counted likewise. A percentage is null where the mean size is within the margin. Agreement between methods doesn't show that they're right.", "quantities": [{"quantity": "the barrier from the start, in eV", "methods_and_checks": [{"for": ["H that leaves", "a proton that strips its H"], "about": "Plane-wave PAW DFT, with waves that fade out about a cutoff of 510 eV and end at 561, the one k-point (¼, ¼, ¼) and 0.01 eV of Gaussian smearing. A learned potential proposed each route, and r²SCAN and HSE06 each relaxed its ends and its elastic band, unless a member's note says otherwise. The other hybrids are single points on HSE06's path, and the other functionals on r²SCAN's. Each member has its own lowest route, so the partner atoms can differ, as well as what the series changes. A route has a start and an end. Each is this route's own local minimum, with the reactants or the products side by side, and their lowest form can lie well under it. Against 10 measured activation energies of H₂'s reaction with dangling bonds and of the H's loss, with zero-point terms, HSE06 was 0.35 eV off on average (16% of their size). That missed our marks, but beat predicting no change between like cases. The others' mean misses were: HISS 0.36 eV (17%), r²SCAN 0.39 eV (18%). At the Si and Ge of a channel, its barriers counted from H₂ in the gas were on average 0.33 eV too low (21%), and its energies to free an H atom 0.48 eV too high (18%). Some of the measured barriers count from H₂ dissolved in the oxide, which could move that first error by 0.1 eV (6%) either way. Those are all in Si, SiGe, SiC or SiO₂, and no other material's, passivant's or step's energy was checked."}, {"for": ["H₂"], "about": "Plane-wave PAW DFT, with waves that fade out about a cutoff of 510 eV and end at 561, the one k-point (¼, ¼, ¼) and 0.01 eV of Gaussian smearing. A learned potential proposed each route, and r²SCAN and HSE06 each relaxed its ends and its elastic band, unless a member's note says otherwise. The other hybrids are single points on HSE06's path, and the other functionals on r²SCAN's. Each member has its own lowest route, so the partner atoms can differ, as well as what the series changes. A route has a start and an end. Each is this route's own local minimum, with the reactants or the products side by side, and their lowest form can lie well under it. A site alone was relaxed once from the clean stack's structure, with no search for lower forms. Against 10 measured activation energies of H₂'s reaction with dangling bonds and of the H's loss, with zero-point terms, HSE06 was 0.35 eV off on average (16% of their size). That missed our marks, but beat predicting no change between like cases. The others' mean misses were: HISS 0.36 eV (17%), r²SCAN 0.39 eV (18%). At the Si and Ge of a channel, its barriers counted from H₂ in the gas were on average 0.33 eV too low (21%), and its energies to free an H atom 0.48 eV too high (18%). Some of the measured barriers count from H₂ dissolved in the oxide, which could move that first error by 0.1 eV (6%) either way. Those are all in Si, SiGe, SiC or SiO₂, and no other material's, passivant's or step's energy was checked."}], "members": [{"member": "H that leaves", "note": "The step is H in the O vacancy → the vacancy + H on a nearby anion, in a cell of charge +1. The two paths differ in whether Zn29–O243 changes, so some of the functionals' spread may come from that.", "HSE06": 1.28, "HISS": 1.51, "r²SCAN": 1.27}, {"member": "H₂", "note": "The step is the O vacancy + H₂ → 2 H on its cations. The two paths differ in whether Hf169–O234 changes, so some of the functionals' spread may come from that.", "HSE06": 0.15, "HISS": 0.2, "r²SCAN": 0.07, "r²SCAN+rVV10": 0.07, "RPBE": 0.12}, {"member": "a proton that strips its H", "note": "The step is H in the O vacancy + H on a nearby anion → the vacancy + H₂, in a cell of charge +2. In HSE06 the program warned that an end may lie above its minimum, which would make the barrier from it too low.", "HSE06": 0.4, "HISS": 0.52, "r²SCAN": 0.31}], "agreement": {"margin": 0.05, "all methods": {"on_each_member's_sign": {"agree": 3, "disagree": 0}, "on_each_pair's_order": {"agree": 3, "disagree": 0}}, "HISS against HSE06": {"on_each_member's_sign": {"agree": 3, "disagree": 0}, "on_each_pair's_order": {"agree": 3, "disagree": 0}, "mean_difference": 0.133, "mean_absolute_difference_as_percent_of_the_mean_size": 21.9, "mean_absolute_difference_in_changes_between_members_as_percent_of_their_mean_size": 15.9}, "r²SCAN against HSE06": {"on_each_member's_sign": {"agree": 3, "disagree": 0}, "on_each_pair's_order": {"agree": 3, "disagree": 0}, "mean_difference": -0.06, "mean_absolute_difference_as_percent_of_the_mean_size": 9.8, "mean_absolute_difference_in_changes_between_members_as_percent_of_their_mean_size": 7.1}}}, {"quantity": "the reverse barrier, in eV", "methods_and_checks": [{"for": ["H that leaves", "a proton that strips its H"], "about": "Plane-wave PAW DFT, with waves that fade out about a cutoff of 510 eV and end at 561, the one k-point (¼, ¼, ¼) and 0.01 eV of Gaussian smearing. A learned potential proposed each route, and r²SCAN and HSE06 each relaxed its ends and its elastic band, unless a member's note says otherwise. The other hybrids are single points on HSE06's path, and the other functionals on r²SCAN's. Each member has its own lowest route, so the partner atoms can differ, as well as what the series changes. A route has a start and an end. Each is this route's own local minimum, with the reactants or the products side by side, and their lowest form can lie well under it. Against 10 measured activation energies of H₂'s reaction with dangling bonds and of the H's loss, with zero-point terms, HSE06 was 0.35 eV off on average (16% of their size). That missed our marks, but beat predicting no change between like cases. The others' mean misses were: HISS 0.36 eV (17%), r²SCAN 0.39 eV (18%). At the Si and Ge of a channel, its barriers counted from H₂ in the gas were on average 0.33 eV too low (21%), and its energies to free an H atom 0.48 eV too high (18%). Some of the measured barriers count from H₂ dissolved in the oxide, which could move that first error by 0.1 eV (6%) either way. Those are all in Si, SiGe, SiC or SiO₂, and no other material's, passivant's or step's energy was checked."}, {"for": ["H₂"], "about": "Plane-wave PAW DFT, with waves that fade out about a cutoff of 510 eV and end at 561, the one k-point (¼, ¼, ¼) and 0.01 eV of Gaussian smearing. A learned potential proposed each route, and r²SCAN and HSE06 each relaxed its ends and its elastic band, unless a member's note says otherwise. The other hybrids are single points on HSE06's path, and the other functionals on r²SCAN's. Each member has its own lowest route, so the partner atoms can differ, as well as what the series changes. A route has a start and an end. Each is this route's own local minimum, with the reactants or the products side by side, and their lowest form can lie well under it. A site alone was relaxed once from the clean stack's structure, with no search for lower forms. Against 10 measured activation energies of H₂'s reaction with dangling bonds and of the H's loss, with zero-point terms, HSE06 was 0.35 eV off on average (16% of their size). That missed our marks, but beat predicting no change between like cases. The others' mean misses were: HISS 0.36 eV (17%), r²SCAN 0.39 eV (18%). At the Si and Ge of a channel, its barriers counted from H₂ in the gas were on average 0.33 eV too low (21%), and its energies to free an H atom 0.48 eV too high (18%). Some of the measured barriers count from H₂ dissolved in the oxide, which could move that first error by 0.1 eV (6%) either way. Those are all in Si, SiGe, SiC or SiO₂, and no other material's, passivant's or step's energy was checked."}], "members": [{"member": "H that leaves", "note": "The step is H in the O vacancy → the vacancy + H on a nearby anion, in a cell of charge +1. The two paths differ in whether Zn29–O243 changes, so some of the functionals' spread may come from that.", "HSE06": 0.08, "HISS": 0.09, "r²SCAN": 0.04}, {"member": "H₂", "note": "The step is the O vacancy + H₂ → 2 H on its cations. The two paths differ in whether Hf169–O234 changes, so some of the functionals' spread may come from that.", "HSE06": 1.67, "HISS": 1.93, "r²SCAN": 1.57, "r²SCAN+rVV10": 1.54, "RPBE": 1.33}, {"member": "a proton that strips its H", "note": "The step is H in the O vacancy + H on a nearby anion → the vacancy + H₂, in a cell of charge +2. In HSE06 the program warned that an end may lie above its minimum, which would make the barrier from it too low.", "HSE06": 0.13, "HISS": 0.17, "r²SCAN": 0.13}], "agreement": {"margin": 0.05, "all methods": {"on_each_member's_sign": {"agree": 2, "disagree": 0, "too_close_to_tell": 1}, "on_each_pair's_order": {"agree": 2, "disagree": 0, "too_close_to_tell": 1}}, "HISS against HSE06": {"on_each_member's_sign": {"agree": 3, "disagree": 0}, "on_each_pair's_order": {"agree": 2, "disagree": 0, "too_close_to_tell": 1}, "mean_difference": 0.103, "mean_absolute_difference_as_percent_of_the_mean_size": 16.5, "mean_absolute_difference_in_changes_between_members_as_percent_of_their_mean_size": 15.7}, "r²SCAN against HSE06": {"on_each_member's_sign": {"agree": 2, "disagree": 0, "too_close_to_tell": 1}, "on_each_pair's_order": {"agree": 2, "disagree": 0, "too_close_to_tell": 1}, "mean_difference": -0.0467, "mean_absolute_difference_as_percent_of_the_mean_size": 7.4, "mean_absolute_difference_in_changes_between_members_as_percent_of_their_mean_size": 6.3}}}, {"quantity": "the reaction energy, in eV", "methods_and_checks": [{"for": ["H that leaves", "a proton that strips its H"], "about": "Plane-wave PAW DFT, with waves that fade out about a cutoff of 510 eV and end at 561, the one k-point (¼, ¼, ¼) and 0.01 eV of Gaussian smearing. A learned potential proposed each route, and r²SCAN and HSE06 each relaxed its ends and its elastic band, unless a member's note says otherwise. The other hybrids are single points on HSE06's path, and the other functionals on r²SCAN's. Each member has its own lowest route, so the partner atoms can differ, as well as what the series changes. A route has a start and an end. Each is this route's own local minimum, with the reactants or the products side by side, and their lowest form can lie well under it. Against 10 measured activation energies of H₂'s reaction with dangling bonds and of the H's loss, with zero-point terms, HSE06 was 0.35 eV off on average (16% of their size). That missed our marks, but beat predicting no change between like cases. The others' mean misses were: HISS 0.36 eV (17%), r²SCAN 0.39 eV (18%). At the Si and Ge of a channel, its barriers counted from H₂ in the gas were on average 0.33 eV too low (21%), and its energies to free an H atom 0.48 eV too high (18%). Some of the measured barriers count from H₂ dissolved in the oxide, which could move that first error by 0.1 eV (6%) either way. Those are all in Si, SiGe, SiC or SiO₂, and no other material's, passivant's or step's energy was checked."}, {"for": ["H₂"], "about": "Plane-wave PAW DFT, with waves that fade out about a cutoff of 510 eV and end at 561, the one k-point (¼, ¼, ¼) and 0.01 eV of Gaussian smearing. A learned potential proposed each route, and r²SCAN and HSE06 each relaxed its ends and its elastic band, unless a member's note says otherwise. The other hybrids are single points on HSE06's path, and the other functionals on r²SCAN's. Each member has its own lowest route, so the partner atoms can differ, as well as what the series changes. A route has a start and an end. Each is this route's own local minimum, with the reactants or the products side by side, and their lowest form can lie well under it. A site alone was relaxed once from the clean stack's structure, with no search for lower forms. Against 10 measured activation energies of H₂'s reaction with dangling bonds and of the H's loss, with zero-point terms, HSE06 was 0.35 eV off on average (16% of their size). That missed our marks, but beat predicting no change between like cases. The others' mean misses were: HISS 0.36 eV (17%), r²SCAN 0.39 eV (18%). At the Si and Ge of a channel, its barriers counted from H₂ in the gas were on average 0.33 eV too low (21%), and its energies to free an H atom 0.48 eV too high (18%). Some of the measured barriers count from H₂ dissolved in the oxide, which could move that first error by 0.1 eV (6%) either way. Those are all in Si, SiGe, SiC or SiO₂, and no other material's, passivant's or step's energy was checked."}], "members": [{"member": "H that leaves", "note": "The step is H in the O vacancy → the vacancy + H on a nearby anion, in a cell of charge +1. The two paths differ in whether Zn29–O243 changes, so some of the functionals' spread may come from that.", "HSE06": 1.2, "HISS": 1.41, "r²SCAN": 1.23}, {"member": "H₂", "note": "The step is the O vacancy + H₂ → 2 H on its cations. The two paths differ in whether Hf169–O234 changes, so some of the functionals' spread may come from that.", "HSE06": -1.52, "HISS": -1.73, "r²SCAN": -1.5, "r²SCAN+rVV10": -1.47, "RPBE": -1.2}, {"member": "a proton that strips its H", "note": "The step is H in the O vacancy + H on a nearby anion → the vacancy + H₂, in a cell of charge +2. In HSE06 the program warned that an end may lie above its minimum, which would make the barrier from it too low.", "HSE06": 0.26, "HISS": 0.34, "r²SCAN": 0.19}], "agreement": {"margin": 0.05, "all methods": {"on_each_member's_sign": {"agree": 3, "disagree": 0}, "on_each_pair's_order": {"agree": 3, "disagree": 0}}, "HISS against HSE06": {"on_each_member's_sign": {"agree": 3, "disagree": 0}, "on_each_pair's_order": {"agree": 3, "disagree": 0}, "mean_difference": 0.0267, "mean_absolute_difference_as_percent_of_the_mean_size": 16.8, "mean_absolute_difference_in_changes_between_members_as_percent_of_their_mean_size": 15.4}, "r²SCAN against HSE06": {"on_each_member's_sign": {"agree": 3, "disagree": 0}, "on_each_pair's_order": {"agree": 3, "disagree": 0}, "mean_difference": -0.00667, "mean_absolute_difference_as_percent_of_the_mean_size": 4.0, "mean_absolute_difference_in_changes_between_members_as_percent_of_their_mean_size": 3.7}}}]}